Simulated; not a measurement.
{"film": "amorphous InGaZnO₄ of low density (4.75 g/cm³)", "defect": "an oxygen vacancy", "method": "Plane-wave PAW DFT in VASP 6.6.1, with the potentials In_d, Ga_d_GW, Zn, O and H, at 450 eV, in a periodic amorphous cell of about 72 metal atoms, made self-consistent at the one k-point (¼, ¼, ¼). Each run begins with a rough one in PBEsol, which in a charged cell gives a BRMIX warning, as it starts from neutral atoms. Every run is a single point at a structure that r²SCAN relaxed in our DFT code, in a cell that a learned potential had quenched. A defect's structure is a minimum from a search about one site. It needn't be the lowest there, nor its charge the stable one. The cell has one defect for about 100 O, and a uniform background cancels any charge. Its O are matched to the perfect film's by the least movement, which also names any vacant site, and a distance from the defect is from the nearest of that site and its H. The O K edge is the absorption of X-rays by one O's 1s electron, in the dipole approximation, as the mean of three polarisations. The cell is made self-consistent, without spin, with a whole 1s electron or half of one taken from that O and from the cell, in the meta-GGA r²SCAN or LAK. With that density held, the empty levels are found at four special k-points. A line's energy is its level, plus the cost in total energy of the whole hole in the same functional, plus one constant for each method, which puts crystalline ZnO's highest peak at 537.6 eV, the median of seven published spectra, which span 1.1 eV. Lines are Gaussians, 1 eV wide at half height, and there are no vibrations or excitations of a second electron. Everything is for 528 to 548 eV. The edge is where the cross-section first reaches 0.25 Mb, the mean energy is weighted by it, and a peak is a maximum that stands out by 3% of the highest. An initial-state shift is the depth of r²SCAN's 1s level with no hole, less the mean in the perfect cell. For that, the levels of the half of the atoms that lie furthest from the defect are aligned with the perfect cell's. The O is the hydroxyl's, or at a vacancy the one within 4 Å whose level the vacancy changes most, up or down. It's compared with the O at the same site of the perfect film. A film's spectrum would be the mean over all its O. The initial-state shifts aren't corrected for the charged defect's periodic images or background. In, Ga and Zn count as bonded to O within 2.65, 2.35 and 2.5 Å, and to H within 2.45, 2.2 and 2.25, and H to O within 1.3.", "film's_making": "The film is modelled by 8 cubic, periodic and stoichiometric cells of 168 atoms, with no surface and no hydrogen of their own. A learned potential cooled each from a melt, at 10 K/ps from 1,900 to 700 K, in a swollen box that it then released, which left it less dense, with wider voids. r²SCAN relaxed the cells to zero pressure, though a cube keeps a shear stress of about 1 GPa, and aged them: it put a vacancy (neutral, and +2) or a proton at each O, or a hydride beside each metal atom, relaxed, undid that and relaxed again, and kept any form that was over 0.04 eV lower with no O–O or metal–metal bond. A wider search can still find lower ones. A sputtered or ALD film isn't made so, and its structure may differ.", "known_errors": "At three sites in r²SCAN with a whole hole, a 3×3×3 mesh in place of the four k-points changed the cross-section by 1% on average, and moved the edge and peaks by at most 0.1 eV, though a faint peak can come or go. No larger cell was tried, and no second code has repeated a spectrum.", "lab_check": "Six measured peaks of crystalline β-Ga₂O₃, In₂O₃ and Mg(OH)₂ were compared with our nearest ones. On the scale that we had fixed beforehand, from the highest peaks of ZnO and MgO, r²SCAN's with a whole hole were 1.0 eV off on average, or 30% of the peaks' spacing, which misses our bar of 15%. That matched different peaks of MgO, so after seeing the spectra we set the scale here on ZnO alone. On it the miss is 0.5 eV (15%) with a whole hole in either functional, which is no fresh test. Half a hole does as well on the oxides, but gives no separate first peak in the hydroxide. The heights weren't checked, and we found no measured spectrum of a film like these or of a defect.", "series": "O K edges: oxygen vacancies in amorphous InGaZnO₄ of low density (4.75 g/cm³)", "cell": {"name": "cell 3, site 133", "atoms_with_no_defect": "In24 Ga24 Zn24 O96", "side_Å": 13.65, "film's_density_g/cm³": 4.75}, "charge": "+2", "metals_about_the_vacant_site_in_the_perfect_film": "InGa2", "atoms_within_4_Å_of_the_defect_or_described_below,_by_their_numbers_in_this_cell,_xyz_in_Å": "the vacant site: 0.00 0.00 0.00; O 147: 1.01 1.08 0.80; Ga 40: 1.77 -0.57 0.10; Ga 44: -0.59 1.89 0.25; O 132: 1.15 -1.66 -1.27; O 102: -1.90 0.95 1.14; In 12: -2.03 -1.13 0.70; O 72: -0.63 -2.64 0.72; O 98: -1.32 2.13 -1.43; O 87: -2.48 -0.93 -1.36; O 161: 2.05 -1.79 1.46; O 131: 3.25 0.30 -0.58; Ga 33: 0.19 -3.22 -0.82; Ga 30: 1.51 1.81 2.61; Zn 52: -1.67 0.89 3.07; In 1: -3.03 0.96 -1.84; O 93: -0.27 3.65 0.70; O 133: -1.93 -1.17 3.01; O 142: 0.21 1.23 3.65; In 13: 0.43 -2.96 2.51", "about_this_form": ["A wider search in r²SCAN has since found a lower form at this site and charge."], "O": "atom 147", "is": "the most changed O within 4 Å", "neighbours_(and_how_many_O_each_metal_has)": "Ga at 1.88 Å (4 O), Ga at 1.95 Å (4 O), Ga at 2.02 Å (4 O)", "from_the_defect_Å": 1.68, "in_the_perfect_film": "Ga at 1.88 Å (4 O), Ga at 2.03 Å (5 O), In at 2.22 Å (5 O), In at 2.27 Å (5 O)", "moved_from_there_Å": 1.11, "initial-state_shift_in_r²SCAN_eV": 1.07, "of_which_the_change_from_the_perfect_film_eV": 1.08, "absorption_in_the_perfect_film": {"cross-section_in_Mb_at_every_0.5_eV_from_528_eV": {"r²SCAN, whole hole": "0.00 0.00 0.00 0.00 0.00 0.01 0.04 0.11 0.22 0.37 0.53 0.77 0.96 0.91 0.81 0.89 0.93 0.82 0.75 0.72 0.74 0.78 0.77 0.65 0.64 0.69 0.63 0.50 0.42 0.40 0.39 0.41 0.45 0.42 0.37 0.36 0.37 0.38 0.38 0.37 0.38", "r²SCAN, half a hole": "0.00 0.00 0.00 0.00 0.01 0.03 0.08 0.16 0.25 0.32 0.48 0.71 0.84 0.82 0.76 0.81 0.95 1.00 0.91 0.86 0.93 1.02 0.95 0.83 0.85 0.90 0.79 0.65 0.56 0.51 0.52 0.55 0.54 0.47 0.45 0.44 0.44 0.45 0.44 0.45 0.44", "LAK, whole hole": "0.00 0.00 0.00 0.00 0.00 0.01 0.05 0.12 0.24 0.37 0.53 0.78 0.89 0.84 0.84 0.91 0.88 0.78 0.70 0.67 0.69 0.74 0.70 0.62 0.64 0.68 0.60 0.47 0.42 0.41 0.41 0.42 0.44 0.41 0.37 0.38 0.37 0.37 0.36 0.36 0.37"}, "peaks_in_eV_(and_Mb)": {"r²SCAN, whole hole": "534.1 (0.96), 535.8 (0.94), 538.7 (0.79), 540.5 (0.69), 544.1 (0.45)", "r²SCAN, half a hole": "534.1 (0.85), 536.4 (1.00), 538.5 (1.02), 540.4 (0.90), 543.7 (0.56)", "LAK, whole hole": "534.0 (0.89), 535.6 (0.91), 538.6 (0.74), 540.4 (0.68), 544.0 (0.44)"}, "edge_eV": {"r²SCAN, whole hole": 532.09, "r²SCAN, half a hole": 532.01, "LAK, whole hole": 532.03}, "mean_energy_eV": {"r²SCAN, whole hole": 538.84, "r²SCAN, half a hole": 539.19, "LAK, whole hole": 538.84}}, "absorption_with_the_defect": {"cross-section_in_Mb_at_every_0.5_eV_from_528_eV": {"r²SCAN, whole hole": "0.00 0.00 0.00 0.00 0.00 0.00 0.00 0.02 0.12 0.38 0.64 0.87 1.05 1.21 1.32 1.20 0.94 0.72 0.65 0.64 0.57 0.55 0.58 0.54 0.44 0.37 0.37 0.43 0.53 0.56 0.49 0.45 0.44 0.41 0.41 0.43 0.43 0.43 0.42 0.37 0.35", "r²SCAN, half a hole": "0.00 0.00 0.00 0.00 0.00 0.00 0.01 0.06 0.18 0.33 0.44 0.60 0.77 1.08 1.40 1.49 1.28 1.02 0.93 0.79 0.71 0.76 0.78 0.68 0.54 0.47 0.49 0.58 0.68 0.65 0.58 0.56 0.52 0.48 0.50 0.52 0.52 0.50 0.46 0.43 0.40", "LAK, whole hole": "0.00 0.00 0.00 0.00 0.00 0.00 0.00 0.03 0.16 0.44 0.66 0.87 1.06 1.23 1.28 1.13 0.89 0.68 0.61 0.59 0.54 0.53 0.54 0.48 0.41 0.36 0.37 0.42 0.52 0.56 0.50 0.44 0.43 0.41 0.40 0.42 0.42 0.42 0.40 0.36 0.34"}, "peaks_in_eV_(and_Mb)": {"r²SCAN, whole hole": "535.0 (1.32), 542.3 (0.57)", "r²SCAN, half a hole": "535.4 (1.49), 538.8 (0.79), 542.1 (0.68)", "LAK, whole hole": "534.8 (1.29), 542.4 (0.56)"}, "edge_eV": {"r²SCAN, whole hole": 532.28, "r²SCAN, half a hole": 532.23, "LAK, whole hole": 532.17}, "mean_energy_eV": {"r²SCAN, whole hole": 538.72, "r²SCAN, half a hole": 539.07, "LAK, whole hole": 538.67}}, "change_from_the_perfect_film_eV": {"edge": {"r²SCAN, whole hole": 0.19, "r²SCAN, half a hole": 0.22, "LAK, whole hole": 0.14}, "mean energy": {"r²SCAN, whole hole": -0.11, "r²SCAN, half a hole": -0.12, "LAK, whole hole": -0.17}}, "run_times": ["r²SCAN ground state, with core levels and field gradients, in VASP, 2 runs (167 to 168 atoms): 928 to 1,730 s each on 16 vCPUs (AMD EPYC, Intel Xeon).", "r²SCAN single point with a core hole, and its absorption at that density, in VASP, 2 runs (167 to 168 atoms): 1,700 to 3,017 s each on 16 vCPUs (AMD EPYC).", "r²SCAN single point with half a core hole, and its absorption at that density, in VASP, 2 runs (167 to 168 atoms): 1,925 to 4,157 s each on 16 vCPUs (AMD EPYC, Intel Xeon).", "LAK single point with a core hole, and its absorption at that density, in VASP, 2 runs (167 to 168 atoms): 3,226 to 3,672 s each on 16 vCPUs (AMD EPYC).", "LAK ground state, with core levels and field gradients, in VASP, 2 runs (167 to 168 atoms): 839 to 1,068 s each on 16 vCPUs (Intel Xeon)."]}